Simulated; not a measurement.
{"formula": "VPt12Sn3", "space_group": "P4/mmm", "property": "Mössbauer parameters", "of": {"nucleus": "119Sn"}, "method": {"name": "r²SCAN", "program": "dft", "known_error": "In our tests its isomer shifts missed 27 measured ones by 0.12 mm/s on average, and its splittings were typically a quarter off, and too large for tin(II)."}, "notes": ["The parameters are for atoms at rest. Velocities are for the γ ray of 23.87 keV. The splitting has the sign of eQVzz, for the excited level's tabulated quadrupole moment Q of −132 mb (Stone, IAEA, INDC(NDS)-0833, 2021). A site's number counts its element's sites in the structure's order.", "The hyperfine field rests on the calculated magnetic order, leaves out its orbital and dipolar parts, and isn't given as a value. At Sb in Pd₂MnSb it was 15% too large (Phys. Rev. C 13, OSTI 7362589).", "The isomer shift is against CaSnO₃ or SnO₂, from the density at the nucleus by a straight line that is fitted to the measured shifts of 27 sites. How well it ranks similar crystals hasn't been tested.", "Spin–orbit coupling is left out, which can move the gradients at and beside Pt and Sn. In our tests it moved some heavy elements' by next to nothing, and Bi's in Bi₂Se₃ by over half.", "The gradients are those of the magnetic state, whose order, uneven filling of the orbitals or slight distortion can give a site a gradient or an asymmetry that the structure's symmetry forbids.", "The remaining notes are on the crystal's structure and ground state.", "r²SCAN can give a metal moments that are too large, or that the real one lacks, and can choose the wrong order."], "caution": "The crystal's structure or ground state is in some doubt; see the notes after the results.", "values": {"sites": {"Sn1": {"isomer_shift_mm_per_s": 1.4, "quadrupole_splitting_mm_per_s": -0.07, "Vzz_1e21_V_per_m2": 0.87, "asymmetry": 0, "Vzz_axis": "along c", "contact_hyperfine_field_T": null}, "Sn2": {"isomer_shift_mm_per_s": 1.4, "quadrupole_splitting_mm_per_s": -0.09, "Vzz_1e21_V_per_m2": 1.08, "asymmetry": 0, "Vzz_axis": "along c", "contact_hyperfine_field_T": null}}, "mean_isomer_shift_mm_per_s": 1.4}, "structure": {"cell": {"a": 3.99, "c": 16.015}, "sites": [["V", "1a", 0, 0, 0], ["Pt", "1c", 0.5, 0.5, 0], ["Pt", "1d", 0.5, 0.5, 0.5], ["Pt", "2h", 0.5, 0.5, 0.2458], ["Pt", "4i", 0, 0.5, 0.1171], ["Pt", "4i", 0, 0.5, 0.3729], ["Sn", "1b", 0, 0, 0.5], ["Sn", "2g", 0, 0, 0.2458]], "relaxed_in": "r²SCAN", "starting_structure": "a calculated one from the Alexandria database"}, "ground_state": {"method": "r²SCAN", "program": "dft", "energy_above_hull_meV_per_atom": 4, "magnetic_order": "ferromagnetic", "kind_of_order_is_decided_in_this_method": false}, "notes_on_the_results": {"notes": ["At Sn1 the calculation gives a contact hyperfine field of −4.2 T, counted as positive along the crystal's net spin moment.", "At Sn2 the calculation gives a contact hyperfine field of −7.2 T, counted as positive along the crystal's net spin moment.", "By Löwdin's projections, Sn1's valence shell holds 1.44 s and 2.57 p electrons, of which the p orbital along the axis of Vzz holds 0.86 electrons, and the two across it 0.86 each on average; Sn2's valence shell holds 1.44 s and 2.61 p electrons, of which the p orbital along the axis of Vzz holds 0.87 electrons, and the two across it 0.87 each on average. These counts move charge from anions to cations, so they compare only between sites with like neighbours, and to about 0.03 electron. In our tests an imbalance of under 0.2 electron followed the gradient poorly. In a few test crystals an s electron was worth about +3.6 mm/s of shift, and a p electron −0.4.", "The remaining notes are on the crystal's structure and ground state.", "The magnetic order is undecided, since the lowest states are too close to rank with confidence."]}, "run_times": {"this_property": ["r²SCAN single point with electric field gradients, 2 runs (16 atoms, spin-polarised): 55 s (726 k-points) and 69 s (324 k-points) on 16 vCPUs.", "r²SCAN single point (16 atoms, 1,152 k-points, spin-polarised): 1.7 min on 16 vCPUs (AMD EPYC).", "Together these used 60 vCPU-minutes."]}}